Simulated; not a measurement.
{"series": "The resistance that guests add to the Σ3 (112)[1-10] symmetric tilt boundary of Ir (fcc)", "what_changes": "the guest", "about": "These values are gathered from the members' own records, and the series may have further members that aren't given here. A pair of members is compared in the methods that have both. The methods disagree on it if two put it in opposite orders, each by more than any stated margin, and it's otherwise too close to tell if one is within that margin. Signs are counted likewise. A percentage is null where the mean size is within the margin. Agreement between methods doesn't show that they're right.", "quantities": [{"quantity": "the added specific resistance at 1.38 guests per nm², in fΩ m²", "methods_and_checks": [{"for": ["Ag", "Al", "B", "C", "Cl", "Cu", "F", "H", "Mg", "Mo", "N", "O", "P", "Ru", "S", "Si", "Sn", "Ta", "Ti", "W", "Zn"], "about": "Landauer transmission from plane-wave DFT, in r²SCAN, PBEsol, LAK (the meta-GGA of Lebeda, Aschebrock and Kümmel) and PBEsol+SOC (with spin–orbit coupling), across one flat, ordered boundary that r²SCAN relaxed from potentials' proposals. The resistance leaves out the perfect crystals' ballistic one. We found no usable measurement of what a known amount of an impurity adds to a boundary's resistance. On elemental metals' clean boundaries this method missed its lab check, as in earlier studies, since real polycrystals resisted up to several times as much. The guests are an ordered array, relaxed from the lowest site that a dilute search found."}, {"for": ["Co", "Mn"], "about": "The resistance leaves out the perfect crystals' ballistic one. We found no usable measurement of what a known amount of an impurity adds to a boundary's resistance. On elemental metals' clean boundaries this method missed its lab check, as in earlier studies, since real polycrystals resisted up to several times as much. The guests are an ordered array, relaxed from the lowest site that a dilute search found."}], "members": [{"member": "Ag", "note": "The clean boundary has 0.575 fΩ m² in r²SCAN. In r²SCAN and PBEsol and LAK and PBEsol+SOC this cell or the clean one lacks the second, refined self-consistent run, so their difference is less sure.", "r²SCAN": 0.012, "PBEsol": 0.012, "LAK": 0.01, "PBEsol+SOC": 0.021}, {"member": "Al", "note": "The clean boundary has 0.575 fΩ m² in r²SCAN. In r²SCAN and PBEsol and LAK and PBEsol+SOC this cell or the clean one lacks the second, refined self-consistent run, so their difference is less sure.", "r²SCAN": 0.077, "PBEsol": 0.074, "LAK": 0.082, "PBEsol+SOC": 0.067}, {"member": "B", "note": "The clean boundary has 0.575 fΩ m² in r²SCAN. In r²SCAN and PBEsol and LAK and PBEsol+SOC this cell or the clean one lacks the second, refined self-consistent run, so their difference is less sure.", "r²SCAN": -0.031, "PBEsol": -0.033, "LAK": -0.034, "PBEsol+SOC": -0.028}, {"member": "C", "note": "The clean boundary has 0.575 fΩ m² in r²SCAN. In r²SCAN and PBEsol and LAK and PBEsol+SOC this cell or the clean one lacks the second, refined self-consistent run, so their difference is less sure.", "r²SCAN": -0.022, "PBEsol": -0.023, "LAK": -0.025, "PBEsol+SOC": -0.02}, {"member": "Cl", "note": "The clean boundary has 0.575 fΩ m² in r²SCAN. In r²SCAN and PBEsol and LAK and PBEsol+SOC this cell or the clean one lacks the second, refined self-consistent run, so their difference is less sure.", "r²SCAN": 0.053, "PBEsol": 0.051, "LAK": 0.056, "PBEsol+SOC": 0.054}, {"member": "Co", "r²SCAN": 0.057, "PBEsol": 0.032, "LDA": 0.025}, {"member": "Cu", "note": "The clean boundary has 0.575 fΩ m² in r²SCAN. In r²SCAN and PBEsol and LAK and PBEsol+SOC this cell or the clean one lacks the second, refined self-consistent run, so their difference is less sure.", "r²SCAN": 0.087, "PBEsol": 0.084, "LAK": 0.093, "PBEsol+SOC": 0.092}, {"member": "F", "note": "The clean boundary has 0.575 fΩ m² in r²SCAN. In r²SCAN and PBEsol and LAK and PBEsol+SOC this cell or the clean one lacks the second, refined self-consistent run, so their difference is less sure.", "r²SCAN": 0.066, "PBEsol": 0.063, "LAK": 0.071, "PBEsol+SOC": 0.056}, {"member": "H", "note": "The clean boundary has 0.575 fΩ m² in r²SCAN. In r²SCAN and PBEsol and LAK and PBEsol+SOC this cell or the clean one lacks the second, refined self-consistent run, so their difference is less sure.", "r²SCAN": -0.013, "PBEsol": -0.014, "LAK": -0.015, "PBEsol+SOC": -0.01}, {"member": "Mg", "note": "The clean boundary has 0.575 fΩ m² in r²SCAN. In r²SCAN and PBEsol and LAK and PBEsol+SOC this cell or the clean one lacks the second, refined self-consistent run, so their difference is less sure.", "r²SCAN": 0.053, "PBEsol": 0.052, "LAK": 0.054, "PBEsol+SOC": 0.069}, {"member": "Mn", "r²SCAN": 0.072, "PBEsol": 0.047, "LDA": 0.042}, {"member": "Mo", "note": "The clean boundary has 0.575 fΩ m² in r²SCAN. In r²SCAN and PBEsol and LAK and PBEsol+SOC this cell or the clean one lacks the second, refined self-consistent run, so their difference is less sure.", "r²SCAN": 0.039, "PBEsol": 0.038, "LAK": 0.038, "PBEsol+SOC": 0.048}, {"member": "N", "note": "The clean boundary has 0.575 fΩ m² in r²SCAN. In r²SCAN and PBEsol and LAK and PBEsol+SOC this cell or the clean one lacks the second, refined self-consistent run, so their difference is less sure.", "r²SCAN": -0.064, "PBEsol": -0.063, "LAK": -0.068, "PBEsol+SOC": -0.056}, {"member": "O", "note": "The clean boundary has 0.575 fΩ m² in r²SCAN. In r²SCAN and PBEsol and LAK and PBEsol+SOC this cell or the clean one lacks the second, refined self-consistent run, so their difference is less sure.", "r²SCAN": -0.015, "PBEsol": -0.018, "LAK": -0.014, "PBEsol+SOC": -0.017}, {"member": "P", "note": "The clean boundary has 0.575 fΩ m² in r²SCAN. In r²SCAN and PBEsol and LAK and PBEsol+SOC this cell or the clean one lacks the second, refined self-consistent run, so their difference is less sure.", "r²SCAN": -0.06, "PBEsol": -0.06, "LAK": -0.064, "PBEsol+SOC": -0.056}, {"member": "Ru", "note": "The clean boundary has 0.575 fΩ m² in r²SCAN. In r²SCAN the guest hardly binds to this boundary, if at all, so it wouldn't gather there. Its site lies 2.8 Å from the plane, inside a grain. In r²SCAN and PBEsol and LAK and PBEsol+SOC this cell or the clean one lacks the second, refined self-consistent run, so their difference is less sure.", "r²SCAN": 0.014, "PBEsol": 0.014, "LAK": 0.014, "PBEsol+SOC": 0.017}, {"member": "S", "note": "The clean boundary has 0.575 fΩ m² in r²SCAN. In r²SCAN and PBEsol and LAK and PBEsol+SOC this cell or the clean one lacks the second, refined self-consistent run, so their difference is less sure.", "r²SCAN": 0.042, "PBEsol": 0.041, "LAK": 0.044, "PBEsol+SOC": 0.047}, {"member": "Si", "note": "The clean boundary has 0.575 fΩ m² in r²SCAN. In r²SCAN and PBEsol and LAK and PBEsol+SOC this cell or the clean one lacks the second, refined self-consistent run, so their difference is less sure.", "r²SCAN": 0.068, "PBEsol": 0.065, "LAK": 0.072, "PBEsol+SOC": 0.062}, {"member": "Sn", "note": "The clean boundary has 0.575 fΩ m² in r²SCAN. In r²SCAN and PBEsol and LAK and PBEsol+SOC this cell or the clean one lacks the second, refined self-consistent run, so their difference is less sure.", "r²SCAN": 0.067, "PBEsol": 0.06, "LAK": 0.075, "PBEsol+SOC": 0.053}, {"member": "Ta", "note": "The clean boundary has 0.575 fΩ m² in r²SCAN. In r²SCAN and PBEsol and LAK and PBEsol+SOC this cell or the clean one lacks the second, refined self-consistent run, so their difference is less sure. In the transmission's longer slab r²SCAN leaves a force of 0.10 eV/Å on a relaxed atom.", "r²SCAN": 0.046, "PBEsol": 0.046, "LAK": 0.046, "PBEsol+SOC": 0.061}, {"member": "Ti", "note": "The clean boundary has 0.575 fΩ m² in r²SCAN. In r²SCAN and PBEsol and LAK and PBEsol+SOC this cell or the clean one lacks the second, refined self-consistent run, so their difference is less sure.", "r²SCAN": 0.051, "PBEsol": 0.051, "LAK": 0.05, "PBEsol+SOC": 0.067}, {"member": "W", "note": "The clean boundary has 0.575 fΩ m² in r²SCAN. In r²SCAN and PBEsol and LAK and PBEsol+SOC this cell or the clean one lacks the second, refined self-consistent run, so their difference is less sure.", "r²SCAN": 0.04, "PBEsol": 0.04, "LAK": 0.04, "PBEsol+SOC": 0.052}, {"member": "Zn", "note": "The clean boundary has 0.575 fΩ m² in r²SCAN. In r²SCAN and PBEsol and LAK and PBEsol+SOC this cell or the clean one lacks the second, refined self-consistent run, so their difference is less sure.", "r²SCAN": 0.105, "PBEsol": 0.102, "LAK": 0.11, "PBEsol+SOC": 0.112}], "agreement": {"margin": 0.017, "PBEsol against r²SCAN": {"on_each_member's_sign": {"agree": 19, "disagree": 0, "too_close_to_tell": 4}, "on_each_pair's_order": {"agree": 184, "disagree": 0, "too_close_to_tell": 69}, "mean_difference": -0.00361, "mean_absolute_difference_as_percent_of_the_mean_size": 7.4, "mean_absolute_difference_in_changes_between_members_as_percent_of_their_mean_size": 10.5}, "LAK against r²SCAN": {"on_each_member's_sign": {"agree": 17, "disagree": 0, "too_close_to_tell": 4}, "on_each_pair's_order": {"agree": 165, "disagree": 0, "too_close_to_tell": 45}, "mean_difference": 0.000952, "mean_absolute_difference_as_percent_of_the_mean_size": 5.9, "mean_absolute_difference_in_changes_between_members_as_percent_of_their_mean_size": 7.5}, "PBEsol+SOC against r²SCAN": {"on_each_member's_sign": {"agree": 17, "disagree": 0, "too_close_to_tell": 4}, "on_each_pair's_order": {"agree": 149, "disagree": 0, "too_close_to_tell": 61}, "mean_difference": 0.00362, "mean_absolute_difference_as_percent_of_the_mean_size": 15.6, "mean_absolute_difference_in_changes_between_members_as_percent_of_their_mean_size": 17.7}, "LDA against r²SCAN": {"on_each_member's_sign": {"agree": 2, "disagree": 0}, "on_each_pair's_order": {"agree": 0, "disagree": 0, "too_close_to_tell": 1}, "mean_difference": -0.031, "mean_absolute_difference_as_percent_of_the_mean_size": 48.1, "mean_absolute_difference_in_changes_between_members_as_percent_of_their_mean_size": null}}}, {"quantity": "the added specific resistance at 2.76 guests per nm², in fΩ m²", "methods_and_checks": [{"for": ["Ag", "Al", "B", "C", "Cl", "Cu", "F", "H", "Mg", "Mo", "N", "O", "P", "Ru", "S", "Si", "Sn", "Ta", "Ti", "W", "Zn"], "about": "Landauer transmission from plane-wave DFT, in r²SCAN, PBEsol, LAK (the meta-GGA of Lebeda, Aschebrock and Kümmel) and PBEsol+SOC (with spin–orbit coupling), across one flat, ordered boundary that r²SCAN relaxed from potentials' proposals. The resistance leaves out the perfect crystals' ballistic one. We found no usable measurement of what a known amount of an impurity adds to a boundary's resistance. On elemental metals' clean boundaries this method missed its lab check, as in earlier studies, since real polycrystals resisted up to several times as much. The guests are an ordered array, relaxed from the lowest site that a dilute search found."}, {"for": ["Co", "Mn"], "about": "The resistance leaves out the perfect crystals' ballistic one. We found no usable measurement of what a known amount of an impurity adds to a boundary's resistance. On elemental metals' clean boundaries this method missed its lab check, as in earlier studies, since real polycrystals resisted up to several times as much. The guests are an ordered array, relaxed from the lowest site that a dilute search found."}], "members": [{"member": "Ag", "note": "The clean boundary has 0.575 fΩ m² in r²SCAN. In r²SCAN and PBEsol and LAK and PBEsol+SOC this cell or the clean one lacks the second, refined self-consistent run, so their difference is less sure.", "r²SCAN": 0.079, "PBEsol": 0.08, "LAK": 0.082, "PBEsol+SOC": 0.085}, {"member": "Al", "note": "The clean boundary has 0.575 fΩ m² in r²SCAN. In r²SCAN and PBEsol and LAK and PBEsol+SOC this cell or the clean one lacks the second, refined self-consistent run, so their difference is less sure.", "r²SCAN": 0.149, "PBEsol": 0.144, "LAK": 0.159, "PBEsol+SOC": 0.125}, {"member": "B", "note": "The clean boundary has 0.575 fΩ m² in r²SCAN. In r²SCAN and PBEsol and LAK and PBEsol+SOC this cell or the clean one lacks the second, refined self-consistent run, so their difference is less sure.", "r²SCAN": -0.05, "PBEsol": -0.05, "LAK": -0.055, "PBEsol+SOC": -0.047}, {"member": "C", "note": "The clean boundary has 0.575 fΩ m² in r²SCAN. In r²SCAN and PBEsol and LAK and PBEsol+SOC this cell or the clean one lacks the second, refined self-consistent run, so their difference is less sure.", "r²SCAN": -0.024, "PBEsol": -0.024, "LAK": -0.027, "PBEsol+SOC": -0.022}, {"member": "Cl", "note": "The clean boundary has 0.575 fΩ m² in r²SCAN. In r²SCAN and PBEsol and LAK and PBEsol+SOC this cell or the clean one lacks the second, refined self-consistent run, so their difference is less sure.", "r²SCAN": 0.126, "PBEsol": 0.116, "LAK": 0.141, "PBEsol+SOC": 0.114}, {"member": "Co", "r²SCAN": 0.116, "PBEsol": 0.062, "LDA": 0.042}, {"member": "Cu", "note": "The clean boundary has 0.575 fΩ m² in r²SCAN. In r²SCAN and PBEsol and LAK and PBEsol+SOC this cell or the clean one lacks the second, refined self-consistent run, so their difference is less sure.", "r²SCAN": 0.162, "PBEsol": 0.161, "LAK": 0.172, "PBEsol+SOC": 0.172}, {"member": "F", "note": "The clean boundary has 0.575 fΩ m² in r²SCAN. In r²SCAN and PBEsol and LAK and PBEsol+SOC this cell or the clean one lacks the second, refined self-consistent run, so their difference is less sure.", "r²SCAN": 0.137, "PBEsol": 0.133, "LAK": 0.146, "PBEsol+SOC": 0.123}, {"member": "H", "note": "The clean boundary has 0.575 fΩ m² in r²SCAN. In r²SCAN and PBEsol and LAK and PBEsol+SOC this cell or the clean one lacks the second, refined self-consistent run, so their difference is less sure. An atom moved by 0.3 Å in the last relaxation, so this form differs from the bicrystal's.", "r²SCAN": -0.031, "PBEsol": -0.031, "LAK": -0.034, "PBEsol+SOC": -0.026}, {"member": "Mg", "note": "The clean boundary has 0.575 fΩ m² in r²SCAN. In r²SCAN and PBEsol and LAK and PBEsol+SOC this cell or the clean one lacks the second, refined self-consistent run, so their difference is less sure. In the transmission's longer slab r²SCAN leaves a force of 0.11 eV/Å on a relaxed atom.", "r²SCAN": 0.104, "PBEsol": 0.104, "LAK": 0.103, "PBEsol+SOC": 0.131}, {"member": "Mn", "r²SCAN": 0.137, "PBEsol": 0.086, "LDA": 0.073}, {"member": "Mo", "note": "The clean boundary has 0.575 fΩ m² in r²SCAN. In r²SCAN and PBEsol and LAK and PBEsol+SOC this cell or the clean one lacks the second, refined self-consistent run, so their difference is less sure. In the transmission's longer slab r²SCAN leaves a force of 0.13 eV/Å on a relaxed atom.", "r²SCAN": 0.096, "PBEsol": 0.094, "LAK": 0.099, "PBEsol+SOC": 0.112}, {"member": "N", "note": "The clean boundary has 0.575 fΩ m² in r²SCAN. From its start at the searched site the grains slid by 0.4 Å, and neighbours' distances changed by up to 0.5 Å. So the boundary has changed its form, and the added resistance includes that. In r²SCAN and PBEsol and LAK and PBEsol+SOC this cell or the clean one lacks the second, refined self-consistent run, so their difference is less sure.", "r²SCAN": -0.039, "PBEsol": -0.041, "LAK": -0.036, "PBEsol+SOC": -0.039}, {"member": "O", "note": "The clean boundary has 0.575 fΩ m² in r²SCAN. In r²SCAN and PBEsol and LAK and PBEsol+SOC this cell or the clean one lacks the second, refined self-consistent run, so their difference is less sure.", "r²SCAN": -0.009, "PBEsol": -0.019, "LAK": -0.005, "PBEsol+SOC": -0.025}, {"member": "P", "note": "The clean boundary has 0.575 fΩ m² in r²SCAN. In r²SCAN and PBEsol and LAK and PBEsol+SOC this cell or the clean one lacks the second, refined self-consistent run, so their difference is less sure.", "r²SCAN": -0.111, "PBEsol": -0.108, "LAK": -0.121, "PBEsol+SOC": -0.102}, {"member": "Ru", "note": "The clean boundary has 0.575 fΩ m² in r²SCAN. In r²SCAN the guest hardly binds to this boundary, if at all, so it wouldn't gather there. Its site lies 2.8 Å from the plane, inside a grain. In r²SCAN and PBEsol and LAK and PBEsol+SOC this cell or the clean one lacks the second, refined self-consistent run, so their difference is less sure.", "r²SCAN": 0.024, "PBEsol": 0.023, "LAK": 0.025, "PBEsol+SOC": 0.026}, {"member": "S", "note": "The clean boundary has 0.575 fΩ m² in r²SCAN. In r²SCAN and PBEsol and LAK and PBEsol+SOC this cell or the clean one lacks the second, refined self-consistent run, so their difference is less sure.", "r²SCAN": 0.119, "PBEsol": 0.114, "LAK": 0.129, "PBEsol+SOC": 0.117}, {"member": "Si", "note": "The clean boundary has 0.575 fΩ m² in r²SCAN. In r²SCAN and PBEsol and LAK and PBEsol+SOC this cell or the clean one lacks the second, refined self-consistent run, so their difference is less sure.", "r²SCAN": 0.135, "PBEsol": 0.13, "LAK": 0.144, "PBEsol+SOC": 0.113}, {"member": "Sn", "note": "The clean boundary has 0.575 fΩ m² in r²SCAN. In r²SCAN and PBEsol and LAK and PBEsol+SOC this cell or the clean one lacks the second, refined self-consistent run, so their difference is less sure.", "r²SCAN": 0.161, "PBEsol": 0.146, "LAK": 0.178, "PBEsol+SOC": 0.135}, {"member": "Ta", "note": "The clean boundary has 0.575 fΩ m² in r²SCAN. In r²SCAN and PBEsol and LAK and PBEsol+SOC this cell or the clean one lacks the second, refined self-consistent run, so their difference is less sure. In the transmission's longer slab r²SCAN leaves a force of 0.13 eV/Å on a relaxed atom.", "r²SCAN": 0.108, "PBEsol": 0.109, "LAK": 0.11, "PBEsol+SOC": 0.137}, {"member": "Ti", "note": "The clean boundary has 0.575 fΩ m² in r²SCAN. In r²SCAN and PBEsol and LAK and PBEsol+SOC this cell or the clean one lacks the second, refined self-consistent run, so their difference is less sure. In the transmission's longer slab r²SCAN leaves a force of 0.12 eV/Å on a relaxed atom.", "r²SCAN": 0.109, "PBEsol": 0.11, "LAK": 0.111, "PBEsol+SOC": 0.141}, {"member": "W", "note": "The clean boundary has 0.575 fΩ m² in r²SCAN. In r²SCAN and PBEsol and LAK and PBEsol+SOC this cell or the clean one lacks the second, refined self-consistent run, so their difference is less sure. In the transmission's longer slab r²SCAN leaves a force of 0.13 eV/Å on a relaxed atom.", "r²SCAN": 0.106, "PBEsol": 0.105, "LAK": 0.11, "PBEsol+SOC": 0.123}, {"member": "Zn", "note": "The clean boundary has 0.575 fΩ m² in r²SCAN. In r²SCAN and PBEsol and LAK and PBEsol+SOC this cell or the clean one lacks the second, refined self-consistent run, so their difference is less sure.", "r²SCAN": 0.207, "PBEsol": 0.208, "LAK": 0.216, "PBEsol+SOC": 0.21}], "agreement": {"margin": 0.017, "PBEsol against r²SCAN": {"on_each_member's_sign": {"agree": 22, "disagree": 0, "too_close_to_tell": 1}, "on_each_pair's_order": {"agree": 197, "disagree": 7, "too_close_to_tell": 49}, "mean_difference": -0.00691, "mean_absolute_difference_as_percent_of_the_mean_size": 7.4, "mean_absolute_difference_in_changes_between_members_as_percent_of_their_mean_size": 13.2}, "LAK against r²SCAN": {"on_each_member's_sign": {"agree": 20, "disagree": 0, "too_close_to_tell": 1}, "on_each_pair's_order": {"agree": 178, "disagree": 0, "too_close_to_tell": 32}, "mean_difference": 0.00424, "mean_absolute_difference_as_percent_of_the_mean_size": 6.4, "mean_absolute_difference_in_changes_between_members_as_percent_of_their_mean_size": 7.9}, "PBEsol+SOC against r²SCAN": {"on_each_member's_sign": {"agree": 20, "disagree": 0, "too_close_to_tell": 1}, "on_each_pair's_order": {"agree": 149, "disagree": 5, "too_close_to_tell": 56}, "mean_difference": 0.00214, "mean_absolute_difference_as_percent_of_the_mean_size": 13.3, "mean_absolute_difference_in_changes_between_members_as_percent_of_their_mean_size": 20.0}, "LDA against r²SCAN": {"on_each_member's_sign": {"agree": 2, "disagree": 0}, "on_each_pair's_order": {"agree": 1, "disagree": 0}, "mean_difference": -0.069, "mean_absolute_difference_as_percent_of_the_mean_size": 54.5, "mean_absolute_difference_in_changes_between_members_as_percent_of_their_mean_size": 47.6}}}, {"quantity": "the added specific resistance at 5.52 guests per nm², in fΩ m²", "methods_and_checks": [{"for": ["Ag", "Al", "B", "C", "Cl", "Cu", "F", "H", "Mg", "Mo", "N", "O", "P", "Ru", "S", "Si", "Sn", "Ta", "Ti", "W", "Zn"], "about": "Landauer transmission from plane-wave DFT, in r²SCAN, PBEsol, LAK (the meta-GGA of Lebeda, Aschebrock and Kümmel) and PBEsol+SOC (with spin–orbit coupling), across one flat, ordered boundary that r²SCAN relaxed from potentials' proposals. The resistance leaves out the perfect crystals' ballistic one. We found no usable measurement of what a known amount of an impurity adds to a boundary's resistance. On elemental metals' clean boundaries this method missed its lab check, as in earlier studies, since real polycrystals resisted up to several times as much. The guests are an ordered array, relaxed from the lowest site that a dilute search found."}, {"for": ["Co", "Mn"], "about": "The resistance leaves out the perfect crystals' ballistic one. We found no usable measurement of what a known amount of an impurity adds to a boundary's resistance. On elemental metals' clean boundaries this method missed its lab check, as in earlier studies, since real polycrystals resisted up to several times as much. The guests are an ordered array, relaxed from the lowest site that a dilute search found."}], "members": [{"member": "Ag", "note": "The clean boundary has 0.575 fΩ m² in r²SCAN. In r²SCAN and PBEsol and LAK and PBEsol+SOC this cell or the clean one lacks the second, refined self-consistent run, so their difference is less sure.", "r²SCAN": 0.213, "PBEsol": 0.2, "LAK": 0.233, "PBEsol+SOC": 0.211}, {"member": "Al", "note": "The clean boundary has 0.575 fΩ m² in r²SCAN. In r²SCAN and PBEsol and LAK and PBEsol+SOC this cell or the clean one lacks the second, refined self-consistent run, so their difference is less sure.", "r²SCAN": 0.197, "PBEsol": 0.183, "LAK": 0.206, "PBEsol+SOC": 0.175}, {"member": "B", "note": "The clean boundary has 0.575 fΩ m² in r²SCAN. In r²SCAN and PBEsol and LAK and PBEsol+SOC this cell or the clean one lacks the second, refined self-consistent run, so their difference is less sure.", "r²SCAN": -0.05, "PBEsol": -0.051, "LAK": -0.053, "PBEsol+SOC": -0.048}, {"member": "C", "note": "The clean boundary has 0.575 fΩ m² in r²SCAN. From its start at the searched site the grains slid by 0.9 Å, and neighbours' distances changed by up to 0.9 Å. So the boundary has changed its form, and the added resistance includes that. In r²SCAN and PBEsol and LAK and PBEsol+SOC this cell or the clean one lacks the second, refined self-consistent run, so their difference is less sure.", "r²SCAN": 0.034, "PBEsol": 0.031, "LAK": 0.04, "PBEsol+SOC": 0.053}, {"member": "Cl", "note": "The clean boundary has 0.575 fΩ m² in r²SCAN. In r²SCAN and PBEsol and LAK and PBEsol+SOC this cell or the clean one lacks the second, refined self-consistent run, so their difference is less sure.", "r²SCAN": 0.256, "PBEsol": 0.23, "LAK": 0.287, "PBEsol+SOC": 0.239}, {"member": "Co", "r²SCAN": 0.196, "PBEsol": 0.091, "LDA": 0.076}, {"member": "Cu", "note": "The clean boundary has 0.575 fΩ m² in r²SCAN. In r²SCAN and PBEsol and LAK and PBEsol+SOC this cell or the clean one lacks the second, refined self-consistent run, so their difference is less sure.", "r²SCAN": 0.252, "PBEsol": 0.239, "LAK": 0.272, "PBEsol+SOC": 0.265}, {"member": "F", "note": "The clean boundary has 0.575 fΩ m² in r²SCAN. In r²SCAN and PBEsol and LAK and PBEsol+SOC this cell or the clean one lacks the second, refined self-consistent run, so their difference is less sure.", "r²SCAN": 0.224, "PBEsol": 0.203, "LAK": 0.241, "PBEsol+SOC": 0.208}, {"member": "H", "note": "The clean boundary has 0.575 fΩ m² in r²SCAN. In r²SCAN and PBEsol and LAK and PBEsol+SOC this cell or the clean one lacks the second, refined self-consistent run, so their difference is less sure.", "r²SCAN": -0.052, "PBEsol": -0.055, "LAK": -0.054, "PBEsol+SOC": -0.05}, {"member": "Mg", "note": "The clean boundary has 0.575 fΩ m² in r²SCAN. In r²SCAN and PBEsol and LAK and PBEsol+SOC this cell or the clean one lacks the second, refined self-consistent run, so their difference is less sure. In the transmission's longer slab r²SCAN leaves a force of 0.10 eV/Å on a relaxed atom.", "r²SCAN": 0.341, "PBEsol": 0.315, "LAK": 0.369, "PBEsol+SOC": 0.368}, {"member": "Mn", "r²SCAN": 0.287, "PBEsol": 0.17, "LDA": 0.143}, {"member": "Mo", "note": "The clean boundary has 0.575 fΩ m² in r²SCAN. In r²SCAN and PBEsol and LAK and PBEsol+SOC this cell or the clean one lacks the second, refined self-consistent run, so their difference is less sure. In the transmission's longer slab r²SCAN leaves a force of 0.14 eV/Å on a relaxed atom.", "r²SCAN": 0.15, "PBEsol": 0.151, "LAK": 0.15, "PBEsol+SOC": 0.193}, {"member": "N", "note": "The clean boundary has 0.575 fΩ m² in r²SCAN. From its start at the searched site the grains slid by 1.0 Å, and neighbours' distances changed by up to 0.6 Å. So the boundary has changed its form, and the added resistance includes that. In r²SCAN and PBEsol and LAK and PBEsol+SOC this cell or the clean one lacks the second, refined self-consistent run, so their difference is less sure.", "r²SCAN": 0.1, "PBEsol": 0.085, "LAK": 0.113, "PBEsol+SOC": 0.072}, {"member": "O", "note": "The clean boundary has 0.575 fΩ m² in r²SCAN. In r²SCAN and PBEsol and LAK and PBEsol+SOC this cell or the clean one lacks the second, refined self-consistent run, so their difference is less sure.", "r²SCAN": 0.114, "PBEsol": 0.099, "LAK": 0.124, "PBEsol+SOC": 0.079}, {"member": "P", "note": "The clean boundary has 0.575 fΩ m² in r²SCAN. From its start at the searched site the grains slid by 0.5 Å, and neighbours' distances changed by up to 0.5 Å. So the boundary has changed its form, and the added resistance includes that. In r²SCAN and PBEsol and LAK and PBEsol+SOC this cell or the clean one lacks the second, refined self-consistent run, so their difference is less sure.", "r²SCAN": 0.098, "PBEsol": 0.071, "LAK": 0.124, "PBEsol+SOC": 0.102}, {"member": "Ru", "note": "The clean boundary has 0.575 fΩ m² in r²SCAN. In r²SCAN the guest hardly binds to this boundary, if at all, so it wouldn't gather there. Its site lies 2.8 Å from the plane, inside a grain. In r²SCAN and PBEsol and LAK and PBEsol+SOC this cell or the clean one lacks the second, refined self-consistent run, so their difference is less sure.", "r²SCAN": 0.049, "PBEsol": 0.047, "LAK": 0.052, "PBEsol+SOC": 0.053}, {"member": "S", "note": "The clean boundary has 0.575 fΩ m² in r²SCAN. In r²SCAN and PBEsol and LAK and PBEsol+SOC this cell or the clean one lacks the second, refined self-consistent run, so their difference is less sure.", "r²SCAN": 0.233, "PBEsol": 0.221, "LAK": 0.241, "PBEsol+SOC": 0.241}, {"member": "Si", "note": "The clean boundary has 0.575 fΩ m² in r²SCAN. In r²SCAN and PBEsol and LAK and PBEsol+SOC this cell or the clean one lacks the second, refined self-consistent run, so their difference is less sure.", "r²SCAN": 0.208, "PBEsol": 0.194, "LAK": 0.22, "PBEsol+SOC": 0.184}, {"member": "Sn", "note": "The clean boundary has 0.575 fΩ m² in r²SCAN. In r²SCAN and PBEsol and LAK and PBEsol+SOC this cell or the clean one lacks the second, refined self-consistent run, so their difference is less sure.", "r²SCAN": 0.28, "PBEsol": 0.259, "LAK": 0.317, "PBEsol+SOC": 0.249}, {"member": "Ta", "note": "The clean boundary has 0.575 fΩ m² in r²SCAN. In r²SCAN and PBEsol and LAK and PBEsol+SOC this cell or the clean one lacks the second, refined self-consistent run, so their difference is less sure. In the transmission's longer slab r²SCAN leaves a force of 0.14 eV/Å on a relaxed atom.", "r²SCAN": 0.224, "PBEsol": 0.223, "LAK": 0.23, "PBEsol+SOC": 0.266}, {"member": "Ti", "note": "The clean boundary has 0.575 fΩ m² in r²SCAN. In r²SCAN and PBEsol and LAK and PBEsol+SOC this cell or the clean one lacks the second, refined self-consistent run, so their difference is less sure. In the transmission's longer slab r²SCAN leaves a force of 0.13 eV/Å on a relaxed atom.", "r²SCAN": 0.193, "PBEsol": 0.195, "LAK": 0.196, "PBEsol+SOC": 0.25}, {"member": "W", "note": "The clean boundary has 0.575 fΩ m² in r²SCAN. In r²SCAN and PBEsol and LAK and PBEsol+SOC this cell or the clean one lacks the second, refined self-consistent run, so their difference is less sure. In the transmission's longer slab r²SCAN leaves a force of 0.14 eV/Å on a relaxed atom.", "r²SCAN": 0.168, "PBEsol": 0.17, "LAK": 0.17, "PBEsol+SOC": 0.215}, {"member": "Zn", "note": "The clean boundary has 0.575 fΩ m² in r²SCAN. In r²SCAN and PBEsol and LAK and PBEsol+SOC this cell or the clean one lacks the second, refined self-consistent run, so their difference is less sure.", "r²SCAN": 0.434, "PBEsol": 0.413, "LAK": 0.467, "PBEsol+SOC": 0.413}], "agreement": {"margin": 0.017, "PBEsol against r²SCAN": {"on_each_member's_sign": {"agree": 23, "disagree": 0}, "on_each_pair's_order": {"agree": 210, "disagree": 10, "too_close_to_tell": 33}, "mean_difference": -0.0202, "mean_absolute_difference_as_percent_of_the_mean_size": 10.9, "mean_absolute_difference_in_changes_between_members_as_percent_of_their_mean_size": 20.0}, "LAK against r²SCAN": {"on_each_member's_sign": {"agree": 21, "disagree": 0}, "on_each_pair's_order": {"agree": 191, "disagree": 0, "too_close_to_tell": 19}, "mean_difference": 0.0133, "mean_absolute_difference_as_percent_of_the_mean_size": 7.5, "mean_absolute_difference_in_changes_between_members_as_percent_of_their_mean_size": 10.4}, "PBEsol+SOC against r²SCAN": {"on_each_member's_sign": {"agree": 21, "disagree": 0}, "on_each_pair's_order": {"agree": 171, "disagree": 6, "too_close_to_tell": 33}, "mean_difference": 0.00343, "mean_absolute_difference_as_percent_of_the_mean_size": 12.0, "mean_absolute_difference_in_changes_between_members_as_percent_of_their_mean_size": 23.7}, "LDA against r²SCAN": {"on_each_member's_sign": {"agree": 2, "disagree": 0}, "on_each_pair's_order": {"agree": 1, "disagree": 0}, "mean_difference": -0.132, "mean_absolute_difference_as_percent_of_the_mean_size": 54.7, "mean_absolute_difference_in_changes_between_members_as_percent_of_their_mean_size": 26.4}}}]}